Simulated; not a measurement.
{"formula": "V(SO4)F", "space_group": "P-1", "property": "relaxed structure and formation energy", "method": {"name": "r²SCAN+U (U = 1 eV on V)", "program": "dft", "known_error": "On oxides and halides with a U in our tests, it missed measured formation enthalpies by 0.03 eV per atom and volumes by 1% on average. Its competing phases and elements may have used any of our builds. Put on one zero, their energies agreed within 0.13 meV per atom in nine of ten, but about one magnetic run in fifty ended in another state."}, "notes": ["The hull is built from a list of measured and predicted phases of these elements, in the same method. Most of those were relaxed by a learned potential and then loosely by DFT, which in a few left the potential's cell as it was.", "The energies of the metals with a U, and of O₂, F₂ and Cl₂, each have a shift that is fitted to measured formation enthalpies.", "In our tests on fluorides of Cr and Co, the method favoured the metal's higher valence by about 0.2 eV per metal atom, which bears on the energy above the hull.", "A label such as V1 counts that element's sites, in the structure's order.", "Our list of phases has no other structure of this formula, so none was compared.", "In our tests on oxides, the gap in r²SCAN with a U missed measured ones by 0.5 eV on average, and was about as often too wide as too narrow.", "r²SCAN+U can choose the wrong magnetic order, or give one to a crystal that really has none."], "caution": "Some of these results are doubtful; see the notes after them.", "structure": {"cell": {"a": 5.151, "b": 5.187, "c": 7.269, "alpha": 108.18, "beta": 109.31, "gamma": 95.24}, "sites": [["V", "1a", 0, 0, 0], ["V", "1b", 0, 0, 0.5], ["S", "2i", 0.3336, 0.6343, 0.2622], ["O", "2i", 0.1314, 0.6699, 0.37], ["O", "2i", 0.2692, 0.761, 0.1022], ["O", "2i", 0.3113, 0.3322, 0.1634], ["O", "2i", 0.3788, 0.2468, 0.582], ["F", "2i", 0.112, 0.9425, 0.7644]], "relaxed_in": "r²SCAN+U (U = 1 eV on V)", "before_relaxation": {"source": "a guess, made by putting other elements into another crystal's structure, and relaxing or resizing it with learned potentials", "space_group": "P-1", "cell": {"a": 5.14, "b": 5.167, "c": 7.23, "alpha": 108.05, "beta": 109.02, "gamma": 95.85}, "sites": [["V", "1a", 0, 0, 0], ["V", "1b", 0, 0, 0.5], ["S", "2i", 0.3321, 0.636, 0.2626], ["O", "2i", 0.1313, 0.669, 0.3719], ["O", "2i", 0.2682, 0.7642, 0.1034], ["O", "2i", 0.3115, 0.3352, 0.1635], ["O", "2i", 0.38, 0.2414, 0.5818], ["F", "2i", 0.1155, 0.9403, 0.7663]]}}, "values": {"formation_energy_eV_per_atom": -2.125, "energy_above_hull_meV_per_atom": 0, "band_gap_eV": 1.28, "gap_is_direct": false, "least_direct_gap_eV": 1.34, "density_g_per_cm3": 3.24, "volume_Å3_per_atom": 12.14, "magnetic_order": "ferromagnetic", "kind_of_order_is_decided_in_this_method": false, "net_moment_μB_per_formula_unit": 2.0, "dimensions_of_bonding": 3, "is_polar": false, "nearest_neighbours_Å": {"S–O": 1.46, "V–F": 1.93}, "neighbours": {"V1 and V2": "2 F at 1.93 to 1.94 Å and 4 O at 1.98 to 2.05 Å [VF₂O₄ octahedron]", "S": "4 O at 1.46 to 1.49 Å", "O1, O2, O3 and O4": "1 S at 1.46 to 1.49 Å and 1 V at 1.98 to 2.05 Å (S–O–V 132 to 147°)", "F": "2 V at 1.93 and 1.94 Å (140° apart)"}, "shortest_distances_of_other_pairs_Å": {"V–V": 3.63}, "lowest_mixture_of_other_formulas": [{"formula": "V2(SO4)3", "space_group": "P2_1/c", "share_of_atoms": 0.809, "formation_energy_eV_per_atom": -1.86, "structure_is_from": "the Materials Project"}, {"formula": "VF3", "space_group": "R-3c", "share_of_atoms": 0.191, "formation_energy_eV_per_atom": -3.192}], "energy_above_that_mixture_meV_per_atom": -11}, "notes_on_the_results": {"notes": ["DFT reaches this structure both by itself and after a learned potential has taken the relaxation's first steps. No distortion of lower symmetry was looked for, except any that an order of spins or orbitals brings, so the crystal may be unstable against one.", "Through its 4 O and 2 F, each V shares corners with 2 V (V–F–V 140°) and 4 S. Through its 4 O, S shares corners with 4 V.", "The formation energy is relative to V's fitted energy, orthorhombic S₈, O₂'s fitted energy and F₂'s fitted energy.", "The relaxed crystal is itself among the listed phases, one built by analogy with a form of VPO₄F.", "The magnetic order is undecided, since the lowest states are too close to rank with confidence.", "The gap depends on the order: in r²SCAN+U and on the same k-points, another state, with opposed spins and no net moment, has a gap that is 0.28 eV wider.", "Occupations of the d shells' natural orbitals, out of 1 for each spin, with U = 1 eV on V: V1, majority 0.99 × 2, 0.23, 0.18, 0.14 and minority 0.19, 0.17, 0.09, 0.06 × 2; V2, majority 0.99, 0.98, 0.23, 0.19, 0.14 and minority 0.20, 0.17, 0.09, 0.06 × 2.", "The electrons with a U may settle in several states, and this is the lowest that a search found in this cell.", "The band gap is indirect, from the zone-boundary point k = (0.5, −0.5, 0) to the zone-boundary point k = (0, 0.5, 0). Both edges of the gap belong to the majority spin. The least direct gap within one spin lies at the zone-boundary point k = (0.5, −0.5, 0). Here k is in the reciprocal axes of the conventional cell."]}, "run_times": {"relaxation_and_ground_state": ["The learned potential PET-OMat, first guess at the structure, which DFT may not use (14 atoms): 20 s on 4 vCPUs (AMD EPYC).", "r²SCAN+U single point, 11 runs (14 atoms): from 10 s (45 k-points, spin-polarised, light settings) to 23 s (48 k-points, spin-polarised, light settings) on 4 vCPUs (AMD EPYC), summing to 3.3 min.", "r²SCAN+U single point, 16 runs (spin-polarised): from 10 s (14 atoms, 72 k-points) to 68 s (28 atoms, 140 k-points) on 16 vCPUs (AMD EPYC), summing to 4.9 min.", "r²SCAN+U search for the lowest filling of the orbitals, 3 runs (14 atoms, 18 k-points, spin-polarised, light settings): 17 to 50 s each on 4 vCPUs (AMD EPYC), summing to 1.8 min.", "r²SCAN+U relaxation, 2 runs (14 atoms, spin-polarised): 13 s (45 k-points, 5 steps) and 90 s (60 k-points, 21 steps) on 16 vCPUs (AMD EPYC).", "r²SCAN+U single point with band energies, 3 runs (14 atoms, 280 k-points, spin-polarised): from 22 s (bands at 45 k-points) to 28 s (bands at 204 k-points) on 16 vCPUs (AMD EPYC), summing to 73 s.", "Together these used 2.5 vCPU-hours."]}}